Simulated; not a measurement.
{"material": "an amorphous solid of 75.0% PbO, 25.0% Ga₂O₃ by moles", "nominal_atomic_percent": {"Ga": 18.18, "O": 54.55, "Pb": 27.27}, "how_its_cells_were_made": "The learned potential PET-MAD-S 1.6 cooled 6 melts of about 99 atoms (starting temperature 3300 to 3900 K) at 73 to 85 K/ps, with its pressure corrected to DFT's, to 45% of their starting temperature, and then to 300 K in a few ps. VASP, in r²SCAN+rVV10 without spin, then relaxed each glass's atoms and volume at 0 K. Springs kept the hot anions from pairing. So fast a quench leaves more disorder than a real glass has, and the composition may really crystallise or unmix.", "cell": "Number 2 of 6. One cell's values scatter about the glass's.", "atoms_in_the_cell": {"Ga": 18, "O": 54, "Pb": 27}, "structure": {"method": "A learned potential's quench, last relaxed in r²SCAN+rVV10 by our DFT code.", "cubic_cell_side_angstrom": 12.127, "positions_angstrom": {"Ga": [[11.76, 8.95, 4.66], [11.52, 9.62, 1.43], [1.34, 2.17, 6.87], [6.53, 3.85, 6.21], [9.48, 6.1, 9.72], [1.92, 6.83, 4.16], [10.06, 12.07, 8.99], [5.83, 11.31, 2.65], [4.08, 3.63, 7.6], [4.46, 6.79, 6.57], [9.45, 7.83, 0.02], [0.39, 1.68, 9.71], [6.86, 6.99, 4.7], [9.86, 9.1, 9.34], [5.33, 3.87, 0.18], [4.16, 9.29, 8.88], [2.15, 4.97, 10.11], [12.05, 4.37, 8.58]], "O": [[8.2, 3.4, 6.97], [1.07, 5.82, 8.72], [0.07, 0.74, 11.25], [10.87, 8.88, 3.04], [8.93, 0.02, 10.39], [5.74, 2.75, 7.74], [9.82, 11.89, 7.16], [10.68, 7.44, 9.24], [4.36, 5.05, 1.18], [11.07, 10.49, 9.29], [0.06, 3.49, 7.03], [5.03, 5.01, 6.71], [4.43, 2.34, 11.77], [8.52, 7.77, 4.68], [5.63, 11.44, 4.45], [8.72, 8.84, 10.82], [8.52, 7.83, 1.6], [2.68, 10.39, 8.9], [2.98, 11.94, 11.32], [0.41, 1.0, 5.79], [9.54, 6.06, 11.55], [0.68, 10.48, 4.51], [0.85, 3.46, 10.03], [10.96, 1.55, 8.76], [1.66, 1.18, 8.46], [8.44, 9.42, 8.25], [4.66, 0.03, 1.43], [7.37, 5.27, 5.29], [10.05, 0.23, 4.08], [5.93, 6.63, 3.16], [7.32, 0.32, 2.28], [8.07, 5.64, 8.66], [3.25, 6.22, 10.9], [6.09, 2.4, 5.01], [0.77, 5.63, 11.56], [3.6, 4.3, 9.17], [6.44, 2.9, 1.4], [2.97, 2.85, 6.36], [6.28, 4.54, 10.91], [2.37, 5.43, 3.07], [5.71, 7.86, 5.83], [5.44, 10.25, 7.88], [10.27, 10.97, 1.16], [10.82, 9.37, 6.17], [2.8, 6.61, 5.78], [11.24, 8.26, 0.22], [4.23, 0.31, 6.5], [3.71, 7.68, 8.05], [2.42, 8.21, 3.07], [0.31, 7.28, 4.95], [10.51, 4.54, 9.54], [5.04, 9.15, 10.51], [1.03, 10.4, 1.36], [5.89, 9.75, 1.68]], "Pb": [[7.67, 2.36, 3.17], [7.07, 10.33, 9.83], [6.27, 1.01, 0.12], [9.79, 6.86, 3.17], [0.14, 10.97, 7.06], [3.93, 1.47, 4.69], [12.12, 0.44, 3.62], [8.9, 10.76, 2.96], [4.03, 9.94, 0.22], [10.25, 1.8, 6.29], [0.51, 7.61, 10.55], [4.43, 10.13, 5.88], [2.87, 1.34, 0.77], [1.05, 10.82, 11.02], [2.59, 6.55, 1.01], [11.15, 4.34, 11.77], [1.41, 7.57, 7.26], [10.04, 0.73, 0.02], [6.42, 0.71, 6.72], [5.16, 6.15, 9.79], [9.17, 5.41, 6.64], [2.44, 10.3, 3.1], [6.34, 7.56, 1.2], [7.62, 3.4, 9.32], [4.51, 4.8, 3.34], [8.68, 9.99, 6.16], [3.69, 0.28, 9.04]]}}, "density": {"method": "The volume that VASP's r²SCAN+rVV10 gave after the learned potential's quench.", "known_error": "It was 4% from the measured density (root mean square) in 45 oxide glasses and dense films.", "g_per_cm3": 7.18}, "thermal_conductivity": {"method": "Calculated by the harmonic theory of Allen and Feldman, in r²SCAN+rVV10 without spin, by our plane-wave PAW DFT code. That relaxed the cell's atoms again at its volume, to 0.003 eV/Å, and found its force constants by perturbation theory, at 500 eV and Γ. They were interpolated to 4×4×4 wavevectors, with the long-ranged forces of the Born charges. A mode's diffusivity sums its couplings to the others by the heat flux, and we gave that sum's delta function a Gaussian's standard deviation of 0.77 meV, which is four spacings of the lower half of the modes. The modes have Bose–Einstein statistics, and the structure is frozen at every temperature. Anharmonicity, the long free paths of sound waves, any electrons' heat and a film's interfaces are left out.", "known_error": "It usually reads low, and it failed its check on films. For about 55 bulk oxide glasses at room temperature, it gave a median 0.8 of the measured value, and 0.65 to 1.1 for eight in ten. About a quarter of those were measured as diffusivities, which we multiplied by our own heat capacities. For 19 oxide and nitride films the median was 0.8 too, but that range was 0.5 to 1.6, and it predicted the changes between one laboratory's films no better than assuming none. In–Zn and In–Ga–Zn oxides read 0.45 to 0.75, and no oxide of Hf or Zr could be checked. Other temperatures are nearly unchecked, and the cold values can be much lower still, as Si₃N₄'s was at 100 K.", "at_300_k_w_per_m_k": 0.328, "along_x_y_and_z_at_300_k_w_per_m_k": [0.306, 0.319, 0.359], "by_temperature_w_per_m_k": {"100 K": 0.203, "150 K": 0.253, "200 K": 0.288, "250 K": 0.312, "300 K": 0.328, "400 K": 0.348, "500 K": 0.359, "600 K": 0.365}}, "dielectric_response": {"method": "Perturbation theory in r²SCAN+rVV10 by our DFT code, on a shifted 2×2×2 mesh, with the ions' part from the harmonic modes at Γ. One soft mode can dominate that part in a cell.", "known_error": "These weren't themselves checked against measurements. In 356 oxide cells both constants were a median 2% above those of a method in VASP, whose static constant erred by about 25% against measured oxides. That one was 1.6 to 1.8 times too high for five of nine films with much La or Zr, and only 0.4 to 0.6 of the four highest measured constants, those of Nb₂O₅, SrTa₂O₆, LaLuO₃ and a bismuth borate.", "electronic_dielectric_constant": 4.53, "static_dielectric_constant": 17.6, "mean_born_charges_e": {"Ga": 2.84, "O": -2.31, "Pb": 2.73}}, "run_times": ["r²SCAN+rVV10 relaxation, perturbation theory with a field and Allen–Feldman sums in our DFT code (99 atoms): 901 s on 16 vCPUs (AMD EPYC)."]}